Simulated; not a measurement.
{"formula": "TlVW2O8", "space_group": "P-3m1", "property": "relaxed structure and formation energy", "method": {"name": "r²SCAN+U (U = 1 eV on V and 3 eV on W)", "program": "dft", "known_error": "On oxides and halides with a U in our tests, it missed measured formation enthalpies by 0.03 eV per atom and volumes by 1% on average. Its competing phases and elements may have used any of our builds. Put on one zero, their energies agreed within 0.13 meV per atom in nine of ten, but about one magnetic run in fifty ended in another state."}, "notes": ["The values with spin–orbit coupling rest on a further run, with no atom moved and the spins started along c. All the others leave it out.", "The hull is built from a list of measured and predicted phases of these elements, in the same method. Most of those were relaxed by a learned potential and then loosely by DFT, which in a few left the potential's cell as it was.", "The energies of the metals with a U, and of O₂, F₂ and Cl₂, each have a shift that is fitted to measured formation enthalpies.", "A label such as O1 counts that element's sites, in the structure's order.", "The formation energy is relative to hcp Tl, V's fitted energy, W's fitted energy and O₂'s fitted energy.", "Our list of phases has no other structure of this formula, so none was compared.", "Its gap is called direct or indirect in the zone of the magnetic cell, which is twice as large as the crystal's primitive cell and folds its bands.", "The formation energy isn't corrected for spin–orbit coupling.", "In our tests on oxides, the gap in r²SCAN with a U missed measured ones by 0.5 eV on average, and was about as often too wide as too narrow.", "r²SCAN+U can choose the wrong magnetic order, or give one to a crystal that really has none."], "caution": "Some of these results are doubtful; see the notes after them.", "values": {"formation_energy_eV_per_atom": -2.117, "energy_above_hull_meV_per_atom": 42, "band_gap_eV": 1.48, "gap_is_direct": true, "least_direct_gap_eV": 1.48, "density_g_per_cm3": 5.97, "volume_Å3_per_atom": 17.42, "magnetic_order": "antiferromagnetic", "kind_of_order_is_decided_in_this_method": true, "net_moment_μB_per_formula_unit": 0.0, "band_gap_with_spin_orbit_eV": 1.48, "dimensions_of_bonding": 3, "is_polar": false, "nearest_neighbours_Å": {"W–O": 1.74, "V–O": 1.99, "Tl–O": 2.98}, "neighbours": {"Tl": "12 O (6 at 2.98 and 6 at 3.31 Å)", "V": "6 O at 1.99 Å [VO₆ octahedron]", "W": "4 O (1 at 1.74 and 3 at 1.79 Å) [WO₄ tetrahedron]", "O1": "1 W at 1.74 Å and 3 Tl at 3.31 Å", "O2": "1 W at 1.79 Å, 1 V at 1.99 Å (W–O–V 162°) and 1 Tl at 2.98 Å"}, "shortest_distances_of_other_pairs_Å": {"Tl–V": 3.68, "V–W": 3.74, "Tl–W": 3.83}, "lowest_mixture_of_other_formulas": [{"formula": "Tl2W4O13", "space_group": "P1", "share_of_atoms": 0.396, "formation_energy_eV_per_atom": -2.048, "structure_is_by_analogy": true}, {"formula": "V2WO6", "space_group": "P4_2/mnm", "share_of_atoms": 0.375, "formation_energy_eV_per_atom": -2.421, "structure_is_from": "the Materials Project"}, {"formula": "Tl2W2O7", "space_group": "P2_1/c", "share_of_atoms": 0.229, "formation_energy_eV_per_atom": -1.925, "structure_is_by_analogy": true}], "energy_above_that_mixture_meV_per_atom": 42}, "structure": {"cell": {"a": 5.724, "c": 7.368}, "sites": [["Tl", "1a", 0, 0, 0], ["V", "1b", 0, 0, 0.5], ["W", "2d", "1/3", "2/3", 0.2636], ["O", "2d", "1/3", "2/3", 0.0272], ["O", "6i", 0.1622, 0.8378, 0.3408]], "relaxed_in": "r²SCAN+U (U = 1 eV on V and 3 eV on W)", "before_relaxation": {"source": "a calculated one from the Open Quantum Materials Database", "space_group": "P-3m1", "cell": {"a": 5.729, "c": 7.13}, "sites": [["Tl", "1a", 0, 0, 0], ["V", "1b", 0, 0, 0.5], ["W", "2d", "1/3", "2/3", 0.252], ["O", "2d", "1/3", "2/3", 0.0044], ["O", "6i", 0.1618, 0.8382, 0.3334]]}}, "notes_on_the_results": {"notes": ["DFT reaches this structure both by itself and after a learned potential has taken the relaxation's first steps. No distortion of lower symmetry was looked for, except any that an order of spins or orbitals brings, so the crystal may be unstable against one.", "Through its 12 O, Tl shares faces with 2 V, and edges with 6 Tl and 6 W. Through its 6 O, V shares faces with 2 Tl, and corners with 6 W. Through its 4 O, W shares edges with 3 Tl, and corners with 3 V.", "Occupations of the d shells' natural orbitals, out of 1 for each spin, with U = 1 eV on V and 3 eV on W: V, majority 0.96 × 2, 0.22 × 2, 0.13 and minority 0.20 × 2, 0.10, 0.07 × 2; W, 0.38 × 3, 0.37, 0.36 in both spins.", "The electrons with a U may settle in several states, and this is the lowest that a search found in this cell."]}, "run_times": {"relaxation_and_ground_state": ["The learned potential PET-OMat, first guess at the structure, which DFT may not use (12 atoms): 8 s on 4 vCPUs (AMD EPYC).", "r²SCAN+U single point, 2 runs (12 atoms, spin-polarised): 18 s (48 k-points) and 18 s (4×4×4 k-mesh) on 4 vCPUs (AMD EPYC).", "r²SCAN+U search for the lowest filling of the orbitals, 4 runs (spin-polarised, light settings): from 16 s (24 atoms, 9 k-points) to 5.2 min (12 atoms, 18 k-points) on 4 vCPUs (Intel Xeon), summing to 11 min.", "r²SCAN+U single point, 20 runs: from 7 s (12 atoms, 36 k-points, light settings) to 40 s (24 atoms, 24 k-points, spin-polarised, light settings) on 4 vCPUs (Intel Xeon), summing to 7.5 min.", "r²SCAN+U relaxation (12 atoms, 48 k-points, spin-polarised, 8 steps): 36 s on 4 vCPUs (Intel Xeon).", "r²SCAN+U relaxation, 5 runs (spin-polarised): from 8 s (12 atoms, 36 k-points, 4 steps) to 52 s (24 atoms, 144 k-points, 3 steps) on 16 vCPUs, summing to 1.8 min.", "r²SCAN+U single point with band energies, 4 runs (24 atoms, spin-polarised): from 18 s (24 k-points, bands at 13 k-points) to 64 s (144 k-points, bands at 75 k-points) on 16 vCPUs, summing to 2.4 min.", "r²SCAN+U+SOC single point with band energies (24 atoms, 24 k-points, bands at 13 k-points): 64 s on 16 vCPUs (Intel Xeon).", "Together these used 2.7 vCPU-hours."]}}